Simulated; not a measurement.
{"formula": "CsFeO2", "space_group": "Pbca", "property": "orbital make-up of the electronic states", "method": {"name": "r²SCAN+U (U = 2.5 eV on Fe), with Löwdin's projections of the states", "program": "our DFT code", "known_error": "In our tests on eleven compounds of Cr to Ni, VASP's U, which acts on other orbitals than our DFT code's, gave the d states 1 to 9 points more of the valence edge, in one made the lowest empty state another band's, and moved the d states' centre up by up to 0.4 eV and the anion's p down by up to 0.6 in the five where those were compared, while another choice of orbitals often changes a share by 10 to 60% of itself."}, "notes": ["Our DFT code projects the states on free atoms' orbitals, made orthogonal by Löwdin's method, and our own script averages over energy, so counts and shares are approximate.", "A shell's centre is the mean energy of the middle 80% of its filled states, over all its element's atoms, and its marks are the means around their 10% and 90% points. Its count includes its share of the bonds, so a formally empty shell has one too.", "What a shell has below the lowest energy that is counted, as in the 2s bands of N, O and F, is left out, so its count can be short.", "Energies are from the valence-band top, and states are counted down to −12 eV, or −17 for Cs 5p. A shell may have gaps between its marks, so its centre is a mean and needn't be a level. Weight in a distant band can pull a mark far out, and the centre too.", "The U lowers the filled states of the shell that it acts on and raises the empty ones, so these figures depend on its size.", "The shares of the highest filled and the lowest empty state are means over any states that are degenerate with them. Those within 0.3 eV can differ, since a flatter band nearby can outweigh that state.", "The rest of the states lies in shells that aren't named, such as most elements' outer s, or in no orbital, as between the atoms. Most metals' empty p shells aren't projected on, so their neighbours' counts and shares take in part of that weight.", "The empty d shell of Cs isn't projected on, so the other atoms' shares take in part of that weight.", "These states are calculated without spin–orbit coupling, which would split Cs 5p.", "The remaining notes are on the crystal's structure and ground state.", "In our tests on oxides, the gap in r²SCAN with a U missed measured ones by 0.5 eV on average, and was about as often too wide as too narrow.", "r²SCAN+U can choose the wrong magnetic order, or give one to a crystal that really has none."], "structure": {"cell": {"a": 5.916, "b": 11.891, "c": 16.835}, "sites": [["Cs", "8c", 0.1994, 0.2435, 0.1873], ["Cs", "8c", 0.2501, 0.0065, 0.5632], ["Fe", "8c", 0.216, 0.243, 0.4377], ["Fe", "8c", 0.2488, 0.0041, 0.8123], ["O", "8c", 0.0389, 0.512, 0.2302], ["O", "8c", 0.0712, 0.7269, 0.0172], ["O", "8c", 0.2026, 0.6071, 0.3892], ["O", "8c", 0.2134, 0.1448, 0.8601]], "relaxed_in": "r²SCAN+U (U = 2.5 eV on Fe)", "starting_structure": "a calculated one from the Materials Project"}, "values": {"filled_shells": {"Cs 5p": {"electrons_per_atom": 5.9, "centre_eV": -7.55, "lower_mark_eV": -8.3, "upper_mark_eV": -6.7}, "Fe 3d": {"electrons_per_atom": 5.8, "centre_eV": -4.38, "lower_mark_eV": -5.7, "upper_mark_eV": -0.7}, "O 2p": {"electrons_per_atom": 5.2, "centre_eV": -1.84, "lower_mark_eV": -5.0, "upper_mark_eV": -0.3}}, "shares_within_0.3_eV_of_the_valence_band_top_percent": {"O 2p": 78, "Fe 3d": 18, "the rest": 4}, "shares_within_0.3_eV_of_the_conduction_band_bottom_percent": {"Fe 3d": 83, "O 2p": 12, "the rest": 5}, "shares_of_the_highest_filled_state_percent": {"O 2p": 79, "Fe 3d": 17, "the rest": 4}, "shares_of_the_lowest_empty_state_percent": {"Fe 3d": 86, "O 2p": 10, "the rest": 5}}, "ground_state": {"method": "r²SCAN+U", "program": "our DFT code", "energy_above_hull_meV_per_atom": 0, "magnetic_order": "antiferromagnetic"}, "notes_on_the_results": {"notes": ["The highest energy at which Cs 5p holds most of the states is −6.78 eV, and the next band begins 0.90 eV above that."]}, "run_times": {"this_property": ["Our DFT code, r²SCAN+U single point with density of states (64 atoms, 45 k-points, 200-point k-mesh for the density of states, spin-polarised): 46 min on 16 vCPUs (Intel Xeon)."]}}